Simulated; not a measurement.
{"series": "Al(CH3CH(CH2)CH3)(dmap)* → Al(CH3CH(CH2)CH3)* + dmap* (CH3CH(CH2)CH3 is isobutyl, C4H9) (dmap is 1-dimethylamino-2-propoxide, C5H12NO), on the clean faces of conductors", "what_changes": "the face", "about": "These values are gathered from the members' own records, and the series may have further members that aren't given here. A pair of members is compared in the methods that have both. The methods disagree on it if two put it in opposite orders, each by more than any stated margin, and it's otherwise too close to tell if one is within that margin. Signs are counted likewise. A percentage is null where the mean size is within the margin. Agreement between methods doesn't show that they're right.", "quantities": [{"quantity": "the reaction's energy, in eV", "methods_and_checks": ["Plane-wave PAW DFT. rev-vdW-DF2 made the structures and vibrations, from starts that learned potentials proposed, and r²SCAN+rVV10, optB88-vdW and RPBE are single points on those structures. optB88-vdW is close kin to rev-vdW-DF2, so their agreement shows little, and RPBE has no dispersion, so it binds large fragments too weakly. A star marks what is adsorbed. Each fragment is alone in its cell on a clean face, where a film that grows is crowded and rough. Energies are electronic, with no zero-point energy unless they say so. Against 9 binding energies of H, O and small molecules on Ru, Rh and Ir, derived from measurements, the mean absolute error was 0.33 eV (29% of the mean size) in rev-vdW-DF2, 0.49 (43%) in r²SCAN+rVV10, 0.33 (29%) in optB88-vdW and 0.29 (25%) in RPBE. In rev-vdW-DF2, all of them were too strong. RPBE's error is mostly that of NH₃ and two alkanes, which it binds too weakly or not at all. In rev-vdW-DF2, 7 differences between them of over 0.2 eV (0.61 on average) were 25% off, and 100% had the right sign. So rev-vdW-DF2 missed our pass mark (0.2 eV and 25%, with differences under 50% off and 85% right in sign). Trends between faces are barely tested. No measured case had a halogen, a precursor or a large ligand, or was on Mo or a compound. In all 26 whole reactions that were checked against tabulated enthalpies (of metal halides, carbonyls and RuO₄), all four methods put the way from the gaseous precursor to the film too far uphill, by a mean 1.6 to 1.9 eV a molecule (47% to 57% of the mean size). Their spread doesn't show this error, and how it's shared among the steps is unknown."], "members": [{"member": "NiAl(100)", "rev-vdW-DF2": -0.31, "r²SCAN+rVV10": -0.27, "optB88-vdW": -0.3, "RPBE": -0.54}, {"member": "NiAl(110)", "rev-vdW-DF2": 0.85, "r²SCAN+rVV10": 0.84, "optB88-vdW": 0.89, "RPBE": 0.8}, {"member": "Ni₂Al₃(10-11)", "rev-vdW-DF2": -0.17, "r²SCAN+rVV10": -0.2, "optB88-vdW": -0.13, "RPBE": -0.27}, {"member": "η₂-CuAl(001)", "rev-vdW-DF2": 0.43, "r²SCAN+rVV10": 0.67, "optB88-vdW": 0.44, "RPBE": 0.23}, {"member": "θ-CuAl₂(001)", "rev-vdW-DF2": 0.27, "r²SCAN+rVV10": 0.03, "optB88-vdW": 0.38, "RPBE": 0.22}, {"member": "θ-CuAl₂(101)", "rev-vdW-DF2": 0.44, "r²SCAN+rVV10": 0.58, "optB88-vdW": 0.52, "RPBE": 0.36}], "agreement": {"margin": 0.05, "all methods but RPBE": {"on_each_member's_sign": {"agree": 5, "disagree": 0, "too_close_to_tell": 1}, "on_each_pair's_order": {"agree": 14, "disagree": 1}}, "all methods": {"on_each_member's_sign": {"agree": 5, "disagree": 0, "too_close_to_tell": 1}, "on_each_pair's_order": {"agree": 13, "disagree": 1, "too_close_to_tell": 1}}, "r²SCAN+rVV10 against rev-vdW-DF2": {"on_each_member's_sign": {"agree": 5, "disagree": 0, "too_close_to_tell": 1}, "on_each_pair's_order": {"agree": 14, "disagree": 0, "too_close_to_tell": 1}, "mean_difference": 0.0233, "mean_absolute_difference_as_percent_of_the_mean_size": 28.3, "mean_absolute_difference_in_changes_between_members_as_percent_of_their_mean_size": 38.0}, "optB88-vdW against rev-vdW-DF2": {"on_each_member's_sign": {"agree": 6, "disagree": 0}, "on_each_pair's_order": {"agree": 14, "disagree": 0, "too_close_to_tell": 1}, "mean_difference": 0.0483, "mean_absolute_difference_as_percent_of_the_mean_size": 11.7, "mean_absolute_difference_in_changes_between_members_as_percent_of_their_mean_size": 9.1}, "RPBE against rev-vdW-DF2": {"on_each_member's_sign": {"agree": 6, "disagree": 0}, "on_each_pair's_order": {"agree": 13, "disagree": 0, "too_close_to_tell": 2}, "mean_difference": -0.118, "mean_absolute_difference_as_percent_of_the_mean_size": 28.7, "mean_absolute_difference_in_changes_between_members_as_percent_of_their_mean_size": 17.6}}}, {"quantity": "the barrier, as the rise from the reactants to the highest of them, the top and the products, in eV", "methods_and_checks": ["Plane-wave PAW DFT. rev-vdW-DF2 made the structures and vibrations, from starts that learned potentials proposed, and r²SCAN+rVV10, optB88-vdW and RPBE are single points on those structures. optB88-vdW is close kin to rev-vdW-DF2, so their agreement shows little, and RPBE has no dispersion, so it binds large fragments too weakly. A star marks what is adsorbed. Each fragment is alone in its cell on a clean face, where a film that grows is crowded and rough. Energies are electronic, with no zero-point energy unless they say so. Against 15 barriers of small molecules on Ru, Rh, Ir and NiAl, derived from measurements (three are those of functionals that match molecular beams, one of them RPBE), the mean absolute error was 0.41 eV (46% of the mean size) in rev-vdW-DF2, 0.50 (55%) in r²SCAN+rVV10, 0.35 (39%) in optB88-vdW and 0.16 (18%) in RPBE. On average rev-vdW-DF2 put the 7 from the gas 0.56 eV (77%) too low, the 5 splittings on the surface 0.29 eV (31%) too low and the 3 recombinations 0.28 eV (22%) too high. In rev-vdW-DF2, 29 differences between them of over 0.2 eV (0.87 on average) were 58% off, and 86% had the right sign. So rev-vdW-DF2 missed our pass mark (0.2 eV and 25%, with differences under 50% off and 85% right in sign). RPBE met it. Trends between faces are barely tested. No measured case had a halogen, a precursor or a large ligand, or was on Mo or a silicide. In all 26 whole reactions that were checked against tabulated enthalpies (of metal halides, carbonyls and RuO₄), all four methods put the way from the gaseous precursor to the film too far uphill, by a mean 1.6 to 1.9 eV a molecule (47% to 57% of the mean size). Their spread doesn't show this error, and how it's shared among the steps is unknown."], "members": [{"member": "NiAl(100)", "r²SCAN+rVV10": 0.93, "optB88-vdW": 0.75, "RPBE": 0.59}, {"member": "NiAl(110)", "note": "On a rigid slab the saddle has no imaginary mode, so its lowest one is left out of the rates. ", "r²SCAN+rVV10": 1.43, "optB88-vdW": 1.41, "RPBE": 1.47}, {"member": "Ni₂Al₃(10-11)", "rev-vdW-DF2": 0.86, "r²SCAN+rVV10": 0.88, "optB88-vdW": 0.89, "RPBE": 0.8}, {"member": "η₂-CuAl(001)", "r²SCAN+rVV10": 1.59, "optB88-vdW": 1.41, "RPBE": 1.37}, {"member": "θ-CuAl₂(001)", "rev-vdW-DF2": 1.01, "r²SCAN+rVV10": 1.21, "optB88-vdW": 1.03, "RPBE": 0.91}, {"member": "θ-CuAl₂(101)", "rev-vdW-DF2": 1.29, "r²SCAN+rVV10": 1.46, "RPBE": 1.05}]}]}